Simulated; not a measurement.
{"formula": "La4Co2Rh", "space_group": "I-42d", "property": "Bader charges", "method": {"name": "r²SCAN, with Bader's analysis of the density", "program": "our DFT code", "known_error": "In our tests on over 100 crystals, our DFT code's and VASP's mean charges of an element differed by 0.01 e in the median, and by about 0.3 e at most, in perchlorates, where our DFT code's match a calculation with all the electrons."}, "notes": ["A Bader charge is not an oxidation state: in a salt it's usually smaller, and in an alloy it also counts how the atoms share the space.", "Our own script averages the atoms' charges, and gives any maximum of the density on a bond between two like atoms of a non-metal or metalloid to those atoms.", "Electrons between the atoms, as in an electride, count as an atom's unless the density has a maximum there.", "The remaining notes are on the crystal's structure and ground state.", "r²SCAN puts the magnetic metals Cr, Fe and Co too low in energy beside many of their compounds, so one that has been made can seem unstable, most of all where that element is among its competing phases."], "values": {"mean_charges_e": {"La": 1.07, "Co": -1.35, "Rh": -1.57}, "mean_basin_volumes_Å3": {"La": 24.0, "Co": 23.8, "Rh": 27.9}}, "structure": {"cell": {"a": 8.904, "c": 8.65}, "sites": [["La", "16e", 0.0505, 0.1955, 0.328], ["Co", "8d", 0.3792, 0.25, 0.125], ["Rh", "4a", 0, 0, 0]], "relaxed_in": "r²SCAN", "starting_structure": "a calculated one from the Alexandria database"}, "ground_state": {"method": "r²SCAN", "program": "our DFT code", "energy_above_hull_meV_per_atom": 166, "magnetic_order": "none"}, "run_times": {"this_property": ["Our DFT code, r²SCAN single point with Bader charges (14 atoms, 256 k-points): 2.6 min on 4 vCPUs (Intel Xeon)."]}}